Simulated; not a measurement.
{"material": "amorphous Si₂₁Ge₈Te₅₂Se₁₉", "family": "selector and phase-change alloys", "design": {"base": "Te", "second": "Ge", "second_percent": 8, "third": "Se", "third_percent": 19, "fourth": "Si", "fourth_percent": 21}, "nominal_atomic_percent": {"Ge": 8.0, "Se": 19.0, "Si": 21.0, "Te": 52.0}, "method": "One cell of this glass, which learned potentials quenched from the melt and DFT then relaxed. One cell's values scatter about the glass's. The melts were cooled under a load, which was chosen to bring six trial glasses near their measured densities. So fast a quench leaves more disorder than a real glass has, and the composition may really crystallise or unmix. VASP then calculated the cells in r²SCAN+rVV10 at one k-point, without spin. A cell counts as relaxed if no force is over 0.15 eV/Å. A learned potential proposes how the ions follow a strain or a field, and directions in which it slides are pinned. That can leave one cell's modulus a fifth too high. The moduli are Voigt's averages, an upper bound. Neighbours are counted within 0.4 Å of the sum of their covalent radii but not across four-membered rings, and their means are over the atoms. The mean bond length averages each kind of bond's median. The formation energy is from the elements' crystals and molecules, whose runs had their own cutoff and k-meshes, with no correction. The electrons' responses are plain r²SCAN's. The spectrum is of independent electrons on a finer mesh, with the empty bands raised by HSE06's shift. Tauc's line is fitted where α is 100,000 to 400,000 per cm. The index is at 1550 nm, from that spectrum alone. The index leaves out the defects' absorption, below the Tauc gap or under 0.25 eV in r²SCAN. A nearly gapless cell's index can be a fifth from the others'.", "check_against_measurements": {"summary": "Against measurements on chalcogenide films and glasses, this method's mean error, and its root-mean-square error in a change, were: density 3% low and 4% (32 cases, and 1 with no value); Young's modulus 14% low and 20% (32 cases); index 7% high and 11% (18 cases); dielectric constant κ 4% high and 24% (8 cases, and 2 with no value); Tauc gap 22% low and 29% (27 cases). Over amorphous materials of all sorts, they were 1% high and 2% for 50 bond lengths, and 1% high and 13% for 53 coordination numbers. Between like materials the Tauc gap did no better than predicting no change. There were too few cases to judge dielectric constant κ. No formation energy or thermal conductivity was compared.", "properties": {"density": {"bar": "met", "least_change_taken_as_resolved": "10%"}, "Young's modulus": {"bar": "missed, with an error in a change of 20%, against a bar of 13% and 44% for predicting no change", "least_change_taken_as_resolved": "22%"}, "refractive index": {"bar": "missed, with an error in a change of 11%, against a bar of 3.5% and 22% for predicting no change", "least_change_taken_as_resolved": "13%"}, "mean bond length": {"bar": "missed, with an error in a change of 2.7% among films, against a bar of 2% and 22% for predicting no change", "least_change_taken_as_resolved": "4%"}, "mean coordination number": {"bar": "missed, with an error in a change of 13% (15% among films), against a bar of 10% and 69% for predicting no change", "least_change_taken_as_resolved": "17%"}}, "failed": {"Tauc gap, between like materials": "an error in a change of 29%, against a bar of 9% and 24% for predicting no change"}}, "atoms_in_the_cell": {"Ge": 8, "Se": 19, "Si": 21, "Te": 52}, "density_g_per_cm3": 4.528, "youngs_modulus_gpa": 16.416, "mean_coordination": 2.66, "mean_bond_length_angstrom": 2.552, "formation_energy_ev_per_atom": -0.069, "static_dielectric_constant": 14.112, "refractive_index": 3.163, "tauc_gap_ev": 0.938, "bulk_modulus_gpa": 12.938, "shear_modulus_gpa": 6.37, "electronic_dielectric_constant": 8.921, "hse06_gap_between_levels_at_gamma_ev": 1.156, "failures": [], "structure_from_the_learned_potential": {"cubic_cell_side_angstrom": 14.995, "positions_angstrom": {"Ge": [[5.996, 11.209, 10.831], [8.498, 1.707, 13.617], [3.982, 11.311, 4.973], [7.864, 12.278, 7.325], [9.846, 2.457, 7.496], [0.997, 8.677, 4.267], [7.533, 4.334, 9.261], [4.795, 6.234, 10.763]], "Se": [[7.728, 5.938, 3.562], [8.905, 10.79, 1.477], [10.351, 3.183, 3.335], [13.279, 5.064, 2.951], [1.473, 4.484, 1.023], [6.997, 2.236, 3.736], [12.112, 1.883, 0.312], [14.109, 0.28, 12.429], [1.304, 0.017, 0.546], [13.513, 5.617, 14.228], [8.695, 9.212, 4.571], [1.583, 6.206, 4.311], [10.773, 7.494, 1.857], [11.047, 10.527, 10.642], [14.022, 7.926, 10.945], [10.948, 7.487, 12.464], [4.51, 4.221, 5.187], [5.099, 4.865, 1.57], [8.134, 6.143, 10.816]], "Si": [[0.478, 14.045, 11.031], [12.496, 5.133, 8.577], [12.792, 7.274, 2.905], [12.021, 11.531, 8.818], [12.337, 14.616, 0.391], [6.109, 4.315, 3.567], [0.381, 5.88, 2.462], [0.809, 5.396, 14.028], [7.321, 10.268, 3.067], [10.213, 9.491, 2.84], [2.105, 0.723, 6.021], [4.119, 9.846, 8.298], [7.658, 5.4, 12.942], [11.803, 8.358, 10.518], [12.89, 6.309, 12.149], [10.49, 1.574, 1.95], [5.209, 2.025, 5.122], [2.769, 13.814, 14.235], [6.59, 6.558, 1.674], [14.452, 14.217, 14.448], [11.46, 13.881, 6.628]], "Te": [[5.429, 8.843, 2.07], [12.639, 4.166, 10.875], [1.629, 3.711, 12.349], [0.869, 13.551, 6.679], [5.918, 13.736, 10.326], [10.274, 0.401, 12.181], [5.082, 14.396, 0.006], [10.563, 11.445, 6.698], [2.248, 8.571, 7.254], [8.605, 13.459, 9.62], [14.639, 11.707, 14.104], [6.041, 12.355, 3.676], [8.709, 2.081, 9.853], [5.237, 4.594, 13.039], [1.339, 4.083, 7.853], [2.055, 5.715, 10.499], [14.228, 10.642, 8.189], [5.976, 1.033, 7.261], [6.307, 1.975, 12.214], [12.298, 3.112, 7.07], [14.773, 11.57, 11.023], [0.233, 0.512, 8.986], [0.666, 2.652, 5.415], [3.619, 0.346, 4.065], [11.319, 14.158, 2.717], [5.008, 4.229, 9.049], [8.342, 0.575, 0.92], [10.943, 7.197, 8.429], [3.924, 8.665, 4.804], [7.443, 11.009, 12.959], [3.692, 10.066, 10.753], [4.39, 7.509, 13.898], [10.891, 13.261, 13.813], [11.975, 14.056, 9.116], [4.481, 12.174, 7.389], [7.714, 7.423, 14.534], [12.851, 8.506, 5.123], [7.763, 10.131, 9.104], [6.089, 8.298, 7.901], [5.71, 11.692, 14.991], [14.794, 8.236, 1.609], [14.523, 6.135, 7.462], [9.419, 4.078, 14.094], [2.439, 11.332, 14.585], [12.325, 10.705, 3.44], [13.425, 14.156, 4.997], [1.641, 12.109, 4.161], [3.262, 1.1, 8.261], [8.488, 4.584, 6.841], [1.657, 7.734, 13.551], [9.487, 0.301, 5.937], [2.843, 14.493, 11.809]]}}, "structure_relaxed_by_dft": {"cubic_cell_side_angstrom": 15.056, "positions_angstrom": {"Ge": [[6.067, 11.193, 10.892], [8.61, 1.728, 13.657], [3.977, 11.412, 5.01], [7.873, 12.327, 7.307], [9.932, 2.483, 7.468], [0.909, 8.634, 4.051], [7.622, 4.283, 9.303], [4.939, 6.226, 10.815]], "Se": [[7.693, 5.947, 3.576], [8.953, 10.846, 1.613], [10.403, 3.132, 3.457], [13.264, 4.998, 2.913], [1.329, 4.321, 0.922], [6.884, 2.272, 3.648], [12.138, 1.938, 0.353], [14.215, 0.338, 12.51], [1.431, 0.037, 0.505], [13.551, 5.495, 14.176], [8.647, 9.268, 4.704], [1.592, 6.229, 4.1], [10.681, 7.47, 2.075], [11.119, 10.579, 10.748], [14.062, 7.944, 11.033], [10.973, 7.497, 12.498], [4.471, 4.224, 5.254], [4.904, 5.088, 1.698], [8.193, 6.105, 10.871]], "Si": [[0.514, 14.205, 11.058], [12.537, 5.232, 8.518], [12.786, 7.214, 2.927], [12.056, 11.584, 8.905], [12.475, 14.748, 0.441], [6.016, 4.371, 3.583], [0.294, 5.809, 2.33], [0.791, 5.322, 13.991], [7.318, 10.343, 3.164], [10.205, 9.523, 3.004], [2.064, 0.771, 6.052], [4.127, 9.868, 8.375], [7.68, 5.38, 13.008], [11.849, 8.412, 10.577], [12.901, 6.296, 12.15], [10.515, 1.6, 1.988], [5.186, 2.035, 5.14], [2.855, 13.881, 14.22], [6.543, 6.641, 1.724], [14.595, 14.341, 14.524], [11.477, 13.924, 6.663]], "Te": [[5.452, 8.965, 2.076], [12.682, 4.196, 10.791], [1.632, 3.73, 12.219], [0.841, 13.641, 6.712], [5.991, 13.74, 10.397], [10.363, 0.329, 12.254], [5.184, 14.467, 14.962], [10.599, 11.46, 6.794], [2.254, 8.709, 7.208], [8.642, 13.395, 9.662], [14.772, 11.814, 14.203], [6.074, 12.457, 3.744], [8.839, 2.031, 9.835], [5.267, 4.588, 13.179], [1.396, 4.174, 7.882], [2.149, 5.788, 10.459], [14.324, 10.753, 8.331], [5.992, 0.986, 7.245], [6.457, 2.064, 12.184], [12.353, 3.256, 6.954], [14.853, 11.714, 11.056], [0.247, 0.62, 9.025], [0.586, 2.67, 5.464], [3.585, 0.368, 4.096], [11.429, 14.228, 2.736], [5.094, 4.128, 9.197], [8.364, 0.641, 0.924], [10.991, 7.324, 8.44], [3.936, 8.758, 4.844], [7.544, 11.078, 13.02], [3.719, 10.058, 10.851], [4.481, 7.519, 14.017], [10.96, 13.354, 14.006], [12.068, 14.108, 9.132], [4.534, 12.202, 7.451], [7.663, 7.444, 14.593], [13.068, 8.442, 5.154], [7.796, 10.119, 9.073], [6.033, 8.233, 8.061], [5.762, 11.748, 15.004], [14.694, 8.152, 1.464], [14.625, 6.23, 7.507], [9.493, 4.124, 14.171], [2.513, 11.41, 14.652], [12.38, 10.683, 3.551], [13.456, 14.233, 5.039], [1.632, 12.226, 4.223], [3.285, 1.11, 8.272], [8.511, 4.571, 6.849], [1.677, 7.662, 13.682], [9.498, 0.259, 5.948], [2.907, 14.55, 11.791]]}}, "run_times": ["melt and quench on a learned NEP in LAMMPS, and an anneal on PET-MAD-S 1.6, 6 runs (100 atoms): 646 to 673 s each on 4 vCPUs (Intel Xeon).", "r²SCAN+rVV10 relaxation in VASP, 6 runs (100 atoms): 385 to 1,511 s each on 16 vCPUs (AMD EPYC, Intel Xeon).", "r²SCAN response to a field in VASP, 3 runs (100 atoms): 1,312 to 2,817 s each on 16 vCPUs (AMD EPYC, Intel Xeon).", "r²SCAN+rVV10 force constants in VASP, 3 runs (100 atoms): 691 to 1,182 s each on 16 vCPUs (AMD EPYC, Intel Xeon).", "r²SCAN+rVV10 elastic constants in VASP, 6 runs (100 atoms): 851 to 1,386 s each on 16 vCPUs (AMD EPYC, Intel Xeon).", "HSE06 levels in VASP, 4 runs (100 atoms): 203 to 237 s each on 16 vCPUs (AMD EPYC).", "r²SCAN optical spectrum in VASP, 4 runs (100 atoms): 454 to 1,099 s each on 16 vCPUs (AMD EPYC, Intel Xeon).", "r²SCAN response to a field in VASP, with no result: 166 s on 16 vCPUs (AMD EPYC)."]}